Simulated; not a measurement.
{"molecule": "Al(SiH3)3", "what": "The cross section and rate for the ionisation of tris(silyl)aluminium by electrons, with its polarisability, in the gas", "formula": "H9AlSi3", "ligands": {"SiH3": "silyl"}, "about": "Each species is calculated as one molecule in vacuum, in its lowest form found. Molecules are chosen to fill series, and some have never been made.", "series": ["The ions of M(SiH3)3, in the gas", "The ions of AlX3, in the gas", "The ions of AlH₃₋ₙ(SiH3)ₙ, in the gas", "The ions of AlMe₃₋ₙ(SiH3)ₙ, in the gas", "The ions of Al(SiH3)ₙ, in the gas", "The ions of Al(SiH3)₃₋ₙClₙ, in the gas"], "method": {"structure": "The lowest form found of the neutral, a singlet, from starts that the learned potential OrbMol-v2 proposed. It was relaxed in ωB97X-D3(BJ), in PySCF.", "cross_section": "The binary-encounter-Bethe (BEB) model of Kim and Rudd (Phys. Rev. A 50, 3954), a formula with no fitted constant, on the binding and kinetic energies of Hartree–Fock orbitals from PySCF 2.15.1. Those are in def2-TZVP. The level with the largest share (96%) of the orbital that ωB97X-D3(BJ)'s ion lacks is moved to ωB97M-V's vertical ionisation energy, as is any that lies above that, and the others keep Hartree–Fock's energies, which are often too deep. The rates depend strongly on those levels, so they're rougher than the peak. It's the total over all the ions that a collision gives, but leaves out excitation followed by autoionisation. Orbitals of like energies are listed together. Atoms beyond Ne have that basis uncontracted, and SBKJC core potentials, after Huo and Kim (Chem. Phys. Lett. 319, 576). Ionisation from those cores is left out.", "on_G₀W₀'s_levels": "The same sum, on ωB97X-D3(BJ)'s orbitals in that basis, with their binding energies from PySCF's G₀W₀ (density-fitted, by analytic continuation), and with no level moved. Each estimates a band of the photoelectron spectrum, without spin–orbit coupling, though beyond about 20 eV a real band often breaks up into satellites. Levels that DFT puts deeper than 40 eV only keep DFT's energies, and are marked so. A level's make-up is Löwdin's, in the free atoms' orbitals.", "dipole_and_polarisability": "ωB97M-V without its VV10 term, in PySCF, with all electrons in x2c-TZVPPall and diffuse functions. The polarisability is the electronic part alone, from the dipole in small static fields."}, "checks_against_measurements": ["On 13 measured peak cross sections of main-group molecules (etchants, CO2 and halides of Si, Ga, Ge and Sn), BEB on Hartree–Fock's levels is off by a mean of 1.54 Å² (20.6%), and it misses the limits that were set beforehand (20% in values, 50% in their differences, and 85% of those with the right sign). Its mean signed error is -9.8%, and its largest is 3.71 Å². Its differences between related molecules are 38% off, and 10 of the 11 that are clearly not zero have the right sign. On those 13, BEB on G₀W₀'s levels is off by 22.7%, and misses the limits too. On 7 more (alcohols, oxides of nitrogen and C2H2), which are too few to judge, the two are off by 12.5% and 20.6%, or 16.1% and 19.5% with a rough value for SiMe4.", "The rates, and the cross sections away from the peak, aren't checked.", "On 240 measured photoelectron bands up to 20 eV, of 50 small closed-shell molecules with no metal (matched in order), G₀W₀ is off by a mean of 0.24 eV (1.6%) and at most 1.0 eV, which passes the limit of 3% that was set beforehand. On 58 measured first bands of closed shells, many with heavy atoms, G₀W₀ is off by a mean of 0.15 eV (1.3%) and at most 0.5 eV, which passes the limit of 3% that was set beforehand. Radicals' aren't checked.", "On 16 measured polarisabilities (of hydrides, halides, three metallocenes and OsO4), ωB97M-V is off by a mean of 0.31 Å³ (3.6%), which passes the limit of 6% that was set beforehand, as do its trends. It had no case like this one, so this counts as unchecked."], "vertical_ionisation_energy_eV": {"ωB97M-V": 9.13, "PBE0-D3(BJ)": 8.95, "r²SCAN-D4": 8.86, "B2GP-PLYP-D3(BJ)": 9.07, "CCSD(T)": 9.23}, "Hartree–Fock_orbitals_[binding_eV,kinetic_eV,electrons]": [[9.6, 12.7, 4, "moved to the ionisation energy"], [13.1, 14.2, 12], [13.7, 9.4, 2], [19.3, 8.6, 4], [19.8, 7.3, 2]], "BEB_cross_section_Å²": {"10 eV": 0.459, "12 eV": 1.51, "15 eV": 4.08, "20 eV": 8.6, "30 eV": 14.2, "50 eV": 17.2, "70 eV": 16.9, "100 eV": 15.5, "200 eV": 11.2, "500 eV": 6.08, "1000 eV": 3.57}, "its_peak": {"eV": 56, "Å²": 17.3}, "BEB_rate_coefficient_for_Maxwellian_electrons_m³_per_s": {"kT = 2 eV": {"value": 7.9e-16, "with_the_methods'_highest_and_lowest_ionisation_energies": [7.5e-16, 9.2e-16]}, "kT = 3 eV": {"value": 5.6e-15, "with_the_methods'_highest_and_lowest_ionisation_energies": [5.4e-15, 6.1e-15]}, "kT = 5 eV": {"value": 3.2e-14, "with_the_methods'_highest_and_lowest_ionisation_energies": [3.1e-14, 3.4e-14]}, "kT = 10 eV": {"value": 1.5e-13, "with_the_methods'_highest_and_lowest_ionisation_energies": [1.4e-13, 1.5e-13]}}, "on_G₀W₀'s_levels": {"G₀W₀_levels_[binding_eV,kinetic_eV,electrons,make-up]": [[9.4, 12.7, 4, "52% Si 3p, 26% Al 3p"], [12.5, 14.1, 12, "57% H 1s, 39% Si 3p"], [13.0, 9.4, 2, "46% Si 3p, 34% Al 3s"], [17.6, 8.5, 4, "49% Si 3s, 40% H 1s"], [18.0, 7.1, 2, "51% Si 3s, 35% H 1s"]], "BEB_cross_section_Å²": {"10 eV": 0.266, "12 eV": 1.24, "15 eV": 4.39, "20 eV": 9.4, "30 eV": 15.3, "50 eV": 18.3, "70 eV": 17.9, "100 eV": 16.3, "200 eV": 11.7, "500 eV": 6.35, "1000 eV": 3.73}, "its_peak": {"eV": 54, "Å²": 18.3}, "BEB_rate_coefficient_for_Maxwellian_electrons_m³_per_s": {"kT = 2 eV": 7.4e-16, "kT = 3 eV": 5.6e-15, "kT = 5 eV": 3.4e-14, "kT = 10 eV": 1.6e-13}, "agreement": "Its first level, at 9.43 eV, is 3% above ωB97M-V's vertical ionisation energy without its spin–orbit shift. Its peak is 6% above that on Hartree–Fock's levels, and its rate at kT = 3 eV is 1% above theirs."}, "in_ωB97M-V": {"dipole_moment_D": 0.09, "mean_polarisability_Å³": 19.7}, "atoms_in_ωB97X-D3(BJ)_Å": "Al 0.000 0.000 0.000; Si -1.654 0.423 1.745; H -1.064 0.845 3.046; H -2.605 1.489 1.312; H -2.462 -0.807 1.994; Si -0.762 -0.710 -2.208; H -2.198 -0.403 -2.464; H 0.038 -0.092 -3.304; H -0.597 -2.190 -2.326; Si 2.390 0.284 0.410; H 2.781 -0.091 1.799; H 3.236 -0.504 -0.531; H 2.745 1.722 0.225", "run_times": ["ωB97X-D3(BJ) relaxations of a neutral species, with its vibrations, and its single points in four functionals and with spin–orbit coupling, and its ions at that structure, its Hartree–Fock orbitals and its dipole in small fields, in PySCF (13 atoms): 439 s on 4 vCPUs (Intel Xeon).", "ωB97X-D3(BJ) single points of a neutral and its cation, with the neutral's Hartree–Fock orbitals and G0W0 levels, in PySCF (13 atoms): 75 s on 4 vCPUs (Intel Xeon)."]}